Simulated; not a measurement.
{"formula": "Ba2Pd4Sn3As", "space_group": "P-4m2", "property": "orbital make-up of the electronic states", "method": {"name": "r²SCAN, with Löwdin's projections of the states", "program": "our DFT code", "known_error": "In our tests on 61 crystals, our DFT code and VASP agreed within 0.05 eV on a centre and 1 point on a share nine times in ten, but another choice of orbitals often changes a share by 10 to 60% of itself, and typically moves a centre by 0.1 eV, or by 0.3 for an early metal's d and 0.7 for a metal's p."}, "notes": ["Our DFT code projects the states on free atoms' orbitals, made orthogonal by Löwdin's method, and our own script averages over energy, so counts and shares are approximate.", "A shell's centre is the mean energy of the middle 80% of its filled states, over all its element's atoms, and its marks are the means around their 10% and 90% points. Its count includes its share of the bonds, so a formally empty shell has one too.", "Energies are from the Fermi level, and states are counted down to −12 eV, or −17 for Ba 5p, Sn 5s, Sn 5p, As 4s and As 4p. A shell may have gaps between its marks, so its centre is a mean and needn't be a level. Weight in a distant band can pull a mark far out, and the centre too.", "Densities of states are of both spins, and are converged to about 5%, except beside narrow peaks and in dips. Those at the Fermi level are averaged over about 0.1 eV, so beside a steep edge they take in its tail.", "The rest of the states lies in shells that aren't named, such as most elements' outer s, or in no orbital, as between the atoms. Most metals' empty p shells aren't projected on, so their neighbours' counts and shares take in part of that weight.", "The empty d shell of Ba is projected on for the shares, and not for the counts.", "The d shell of Ba is wide enough to take in part of the neighbours' states, so its weight at the Fermi level can be too high.", "These states are calculated without spin–orbit coupling, which would split Ba 5p and Sn 5p."], "values": {"filled_shells": {"Ba 5p": {"electrons_per_atom": 6.0, "centre_eV": -13.47, "lower_mark_eV": -13.6, "upper_mark_eV": -12.6}, "Pd 4d": {"electrons_per_atom": 9.4, "centre_eV": -3.14, "lower_mark_eV": -4.3, "upper_mark_eV": -1.9}, "Sn 5s": {"electrons_per_atom": 1.6, "centre_eV": -7.38, "lower_mark_eV": -8.5, "upper_mark_eV": -2.0}, "Sn 5p": {"electrons_per_atom": 2.9, "centre_eV": -2.61, "lower_mark_eV": -5.4, "upper_mark_eV": -0.4}, "As 4s": {"electrons_per_atom": 1.8, "centre_eV": -10.85, "lower_mark_eV": -11.8, "upper_mark_eV": -5.3}, "As 4p": {"electrons_per_atom": 3.8, "centre_eV": -2.96, "lower_mark_eV": -5.4, "upper_mark_eV": -0.7}}, "states_at_the_fermi_level_per_eV_per_atom": 0.49, "mean_states_per_eV_per_atom_in_ranges_from_the_fermi_level": {"−1.5 to 0 eV": 0.57, "−0.3 to 0 eV": 0.49, "0 to 0.3 eV": 0.49, "0 to 1.5 eV": 0.43}, "shares_at_the_fermi_level_percent": {"Sn 5p": 43, "Ba 5d": 21, "Pd 4d": 21, "As 4p": 6, "Sn 5s": 3, "the rest": 6}, "states_at_the_fermi_level_per_eV_per_atom_of_its_element": {"Ba 5d": 0.5, "Pd 4d": 0.25, "Sn 5s": 0.043, "Sn 5p": 0.7, "As 4s": 0.024, "As 4p": 0.28}}, "structure": {"cell": {"a": 4.775, "c": 10.471}, "sites": [["Ba", "2g", 0, 0.5, 0.2564], ["Pd", "1a", 0, 0, 0], ["Pd", "1b", 0.5, 0.5, 0], ["Pd", "2g", 0, 0.5, 0.6184], ["Sn", "1c", 0.5, 0.5, 0.5], ["Sn", "2g", 0, 0.5, 0.8827], ["As", "1d", 0, 0, 0.5]], "relaxed_in": "r²SCAN", "starting_structure": "a calculated one from the Alexandria database"}, "ground_state": {"method": "r²SCAN", "program": "our DFT code", "energy_above_hull_meV_per_atom": 48, "magnetic_order": "none"}, "notes_on_the_results": {"notes": ["Within 1.5 eV of the Fermi level the density of states, per eV and atom and averaged over about 0.1 eV, is highest (0.74) at −1.20 eV. It stays above half of that from −1.53 to +0.93 eV, which reaches beyond those 1.5 eV. Within 1.5 eV of the Fermi level it is lowest (0.32) at +1.15 eV."]}, "run_times": {"this_property": ["Our DFT code, r²SCAN single point with density of states, 2 runs (10 atoms, 256 k-points, 1,372-point k-mesh for the density of states): 41 to 49 s each on 16 vCPUs (AMD EPYC).", "Of these, the runs added for the analysis of the shells (methods run: r²SCAN) used 13 vCPU-minutes.", "Of these, the runs added for the analysis of the Fermi level (methods run: r²SCAN) used 11 vCPU-minutes.", "A calculation may also rest on runs that weren't added for it."]}}